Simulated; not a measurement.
{"formula": "ZrTe2", "space_group": "C2/m", "property": "optical response and colour of a metal", "method": {"name": "r²SCAN+rVV10", "program": "dft", "known_error": "In our tests on 21 metals, its reflectance near 633 nm missed the measured one by 4 percentage points in the median, but by 19 to 28 in copper, TiN and AuAl₂, and in an earlier test by 38 in VN."}, "notes": ["The spectrum is that of independent particles, without local fields or spin–orbit coupling. The free electrons' damping isn't calculated, but taken as 0.1 eV. The transitions between bands are smeared by 0.1 eV, and their lifetimes, which would smooth peaks and dips, are left out.", "A reflectance is a flat surface's at normal incidence, and the colour is that of its mirror reflection in daylight. They and ε are means over polarisations. The film is free-standing and has that mean ε, and the sunlight is AM1.5G. The sphere is far smaller than the wavelength, and a value for a range is a mean over photon energy.", "The lowest plasmon is taken as the first energy at which ε₁ rises through zero with an ε₂ under 2, or under 5 if that zero is sharp. The strongest peak of energy loss can lie far higher. Over 8 eV ε₁ often grazes zero, so the plasmon can be many eV wide, and another zero could have counted. Its energy hasn't been tested against measurement."], "values": {"unscreened_plasma_energy_of_free_electrons_eV": 2.67, "least_unscreened_plasma_energy_over_polarisations_eV": 1.44, "polarisation_of_plasmon_and_onset": "in the direction in which the crystal conducts best", "lowest_plasmon_eV": 17.66, "interband_onset_eV": null, "reflectance_percent": {"450 nm": 44, "550 nm": 44, "633 nm": 40, "650 nm": 39}, "permittivity_at_633_nm": {"ε1": 14, "ε2": 9.9}, "interband_ε2": {"0.5 eV": 7.3, "0.75 eV": 11, "1 eV": 9.8, "1.25 eV": 11, "1.5 eV": 11, "2 eV": 10, "3 eV": 17, "5 eV": 11}, "colour_CIELAB": {"L*": 72, "a*": -3, "b*": -1, "C*": 3}, "sunlight_absorbed_by_an_opaque_piece_percent": 58, "daylight_through_a_10_nm_film_percent": 28, "width_of_hyperbolic_range_eV": 0.13, "absorption_of_a_small_sphere_in_water_um2_per_um3": {"400 to 700 nm": 8.9, "700 to 1350 nm": 4.3}, "mean_interband_ε2_from_800_to_2500_nm": 10}, "structure": {"cell": {"a": 11.3, "b": 3.903, "c": 8.472, "beta": 121.06}, "sites": [["Zr", "4i", 0.1516, 0, 0.1965], ["Te", "4i", 0.1547, 0, 0.5517], ["Te", "4i", 0.4099, 0, 0.1095]], "relaxed_in": "r²SCAN+rVV10", "starting_structure": "a calculated one from the Alexandria database"}, "ground_state": {"method": "r²SCAN+rVV10", "program": "dft", "energy_above_hull_meV_per_atom": 75, "magnetic_order": "none"}, "notes_on_the_results": {"notes": ["The free electrons' plasma energy is 2.67 eV (3.2 at 7° from a, 3.0 along b and 1.4 nearly perpendicular to the ab plane). The plasmon is given for light polarised in the direction in which the crystal conducts best. That polarisation's ε₁ first rises through zero at 0.63 eV, but with an ε₂ of 13 that is too damped to count as a plasmon. The lowest zero that is sharp, or has little loss, is the plasmon at 17.66 eV.", "Up to 8 eV, the mean ε₂ of the transitions between bands has a local peak of 17 at 3.2 eV. For light polarised in the direction in which the crystal conducts best, the ε₂ of the transitions between bands is already over 1 at 0.3 eV, the lowest energy that is looked at, so no onset is given. A clear window, in which it stays under 1 just above the plasmon, is looked for only where the plasmon lies under 5 eV.", "At 633 nm, depending on the polarisation, the reflectance runs from 36 to 43%, a contrast of 6 points by the unrounded values.", "The absorption of a small sphere of it in water has no strong, clear peak between 0.5 and 5 eV, but rises to 51 μm² per μm³ by 5 eV. The sphere's plasmon needs ε₁ near −3.5 and a small ε₂.", "From 0.37 eV to 0.50 eV the crystal is hyperbolic: ε₁ is negative for one polarisation and positive for another, and in both larger in size than ε₂. The loss matters least at 0.42 eV, where ε is −29 + 19i along b and 13 + 9.1i nearly perpendicular to the ab plane. Its lower end is set by the positive ε₁, and just beyond it ε is 10 + 10i nearly perpendicular to the ab plane. Its upper end is set by the negative ε₁, and just beyond it ε is −14 + 14i along b.", "The remaining notes are on the crystal's structure and ground state.", "The crystal lies 75 meV per atom above another structure of this formula, one from the Materials Project in space group P-3m1."]}, "run_times": {"this_property": ["r²SCAN+rVV10 single point with independent-particle optics (6 atoms, 400 k-points, 100 bands, k·p interpolation between the k-points): 90 s on 4 vCPUs (AMD EPYC)."]}}